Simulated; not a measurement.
{"formula": "BiSe2Br4", "space_group": "P-1", "property": "electric field gradients and quadrupole couplings", "method": {"name": "r²SCAN+rVV10", "program": "dft", "known_error": "In our tests on 74 crystals, 83 quadrupole couplings of various elements lay typically 10% from the measured ones, and within 25% four times in five, though small ones can be far off."}, "notes": ["The gradients are for atoms at rest. Vzz is the tensor's principal value of largest size. A coupling is the size of eQVzz/h, for the isotope's tabulated quadrupole moment Q (Stone, IAEA, INDC(NDS)-0833, 2021, and for Bi arXiv:2503.19488). A site's number counts its element's sites in the structure's order. The gradients are calculated with harder PAW data than usual, which can change the gradients at elements other than Bi by about a tenth.", "Spin–orbit coupling is left out, which can move the gradients at and beside Bi. In our tests it moved some heavy elements' by next to nothing, and Bi's in Bi₂Se₃ by over half."], "caution": "Some of these results are doubtful; see the notes after them.", "values": {"sites": {"Bi": {"Vzz_1e21_V_per_m2": 6.85, "asymmetry": 0.15, "Vzz_axis": "towards a neighbouring Br", "isotope": "209Bi", "quadrupole_coupling_size_MHz": 69.9, "highest_NQR_line_MHz": 11.6}, "Se1": {"Vzz_1e21_V_per_m2": -34.2, "asymmetry": 0.63}, "Se2": {"Vzz_1e21_V_per_m2": -27.8, "asymmetry": 0.81}, "Br1": {"Vzz_1e21_V_per_m2": 20.5, "asymmetry": 0.85, "isotope": "79Br", "quadrupole_coupling_size_MHz": 153, "highest_NQR_line_MHz": 85.0}, "Br2": {"Vzz_1e21_V_per_m2": -19.7, "asymmetry": 0.47, "isotope": "79Br", "quadrupole_coupling_size_MHz": 147, "highest_NQR_line_MHz": 76.1}, "Br3": {"Vzz_1e21_V_per_m2": 25.2, "asymmetry": 0.56, "isotope": "79Br", "quadrupole_coupling_size_MHz": 188, "highest_NQR_line_MHz": 98.9}, "Br4": {"Vzz_1e21_V_per_m2": -20.6, "asymmetry": 0.23, "isotope": "79Br", "quadrupole_coupling_size_MHz": 154, "highest_NQR_line_MHz": 77.6}}}, "structure": {"cell": {"a": 7.249, "b": 7.4, "c": 9.073, "alpha": 98.08, "beta": 100.26, "gamma": 97.34}, "sites": [["Bi", "2i", 0.2163, 0.4189, 0.3832], ["Se", "2i", 0.2959, 0.8611, 0.9639], ["Se", "2i", 0.4115, 0.121, 0.8736], ["Br", "2i", -0.034, 0.9443, 0.7399], ["Br", "2i", 0.1227, 0.4231, 0.6874], ["Br", "2i", 0.2963, 0.4945, 0.1077], ["Br", "2i", 0.463, 0.7643, 0.5272]], "relaxed_in": "r²SCAN+rVV10", "starting_structure": "a guess, made by putting other elements into another crystal's structure, and relaxing or resizing it with learned potentials"}, "ground_state": {"method": "r²SCAN+rVV10", "program": "dft", "energy_above_hull_meV_per_atom": 7, "magnetic_order": "none"}, "notes_on_the_results": {"notes": ["By Löwdin's projections, Bi's p orbital along the axis of Vzz holds 0.66 electrons, and the two across it 0.68 each on average. These counts move charge from anions to cations, so they compare only between sites with like neighbours, and to about 0.03 electron. In our tests an imbalance of under 0.2 electron followed the gradient poorly.", "Where the asymmetry is near 1, Vzz's sign and axis say little.", "The remaining notes are on the crystal's structure and ground state.", "The crystal's relaxation moved far from the starting structure.", "Spin–orbit coupling narrows the gap in r²SCAN+rVV10 little, if at all. In our tests on such compounds of Pb, Bi or Po, that gap was typically 20 to 30% narrower than HSE06's, which may itself be too wide."]}, "run_times": {"this_property": ["r²SCAN+rVV10 single point with electric field gradients (14 atoms, 96 k-points, 800 eV cutoff): 28 s on 16 vCPUs (AMD EPYC).", "r²SCAN+rVV10 single point (14 atoms, 96 k-points): 37 s on 16 vCPUs (Intel Xeon).", "Together these used 17 vCPU-minutes."]}}